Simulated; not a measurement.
{"formula": "Li4YbN2", "space_group": "I4_1/amd", "property": "spin–orbit splittings at the band edges", "method": {"name": "r²SCAN with spin–orbit coupling", "program": "dft", "known_error": "In our tests on 11 semiconductors with no atom heavier than tellurium, r²SCAN's split-off energies were typically 5% under the measured ones (in Carrier and Wei, arXiv:cond-mat/0403409), while its gaps are usually too narrow, and its spin splittings have had only one test against measurement (Sakano et al., arXiv:1205.3005)."}, "notes": ["The bands, and so the gap, were made self-consistent with spin–orbit coupling, with no atom moved.", "The remaining notes are on the crystal's structure and ground state.", "r²SCAN binds trivalent Yb too weakly, by about 0.6 eV for each Yb atom beyond its usual error, and divalent YbCl₂ by 0.4, in our tests against measurement.", "r²SCAN puts ytterbium's filled 4f states too high, so the real gap may be much wider than r²SCAN's."], "values": {"r²SCAN_gap_without_the_coupling_eV": 0.08, "r²SCAN_gap_with_the_coupling_eV": 0.0}, "structure": {"origin_choice": 2, "cell": {"a": 3.74, "c": 24.766}, "sites": [["Li", "8e", 0, 0.25, 0.3109], ["Li", "8e", 0, 0.25, 0.7703], ["Yb", "4a", 0, 0.75, 0.125], ["N", "8e", 0, 0.25, 0.0638]], "relaxed_in": "r²SCAN", "starting_structure": "a guess, made by putting other elements into another crystal's structure, and relaxing or resizing it with learned potentials"}, "ground_state": {"method": "r²SCAN", "program": "dft", "energy_above_hull_meV_per_atom": 58, "magnetic_order": "none"}, "notes_on_the_results": {"notes": ["With the coupling any gap is under 0.05 eV in this functional, so there are no band edges to tell of.", "The remaining notes are on the crystal's structure and ground state.", "Spin–orbit coupling takes the ground state's density of states at the Fermi level from 0.00 to 1.68 per eV per atom."]}, "run_times": {"this_property": ["r²SCAN+SOC single point with band energies (14 atoms, 243 k-points, with a search for the band edges over many further k-points): 28 s on 16 vCPUs (Intel Xeon)."]}}